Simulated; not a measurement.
{"material": "TiAl(101) on Li₂O(111) (antifluorite structure)", "family": "metal films on oxides and halides", "design": {"metal": "TiAl(101)", "substrate": "Li2O(111)"}, "interface": "TiAl(101) on Li₂O(111) (antifluorite structure)", "metal_structure": "L1₀", "model": "A clean film on a clean face, at 0 K. It is strained to a common cell with at least six of its atoms to a layer, and never to a smaller one or a multiple of that, even where the two lattices match, so it usually meets the face at many different sites. The work of adhesion is the work to part them, or twice the metal's surface energy if that is less. The contact angle follows from it by the Young–Dupré equation.", "method": "r²SCAN+rVV10 with PAW at 450 eV, in the DFT code. The learned potential PET-MAD searched for the face's reconstruction and the film's placing, and DFT relaxed the lowest that it found, with the ceramic's lower half held and the film's outer layers rigid. There is no dipole correction. Each material's crystal and surface energy, and an insulator's band edges, were calculated once beforehand, and aren't among this design's timed runs.", "check_against_measurements": {"summary": "The work of adhesion was compared with published wetting, mostly read at second hand (Harding 1970, Ogino 1973, Li 1992, Gladkikh 2015, and others). Nearly all is of liquid drops, whose works were divided by 0.78, the median ratio of the liquids' measured tensions to the calculated surface energies. On 46 pairs, changes were 0.73 J/m² off, against 0.84 for predicting none, but changes of substrate alone were no better than predicting none, and Fe, Co and Ni on silica came out about 1 J/m² too low. So the least change is supported only for a change of metal. A single contact angle, fitted to all pairs, does better, at 0.60. Pairs that reacted in the laboratory were left out, though some are allowed here, such as Ti on MgO. The angle was not scored, and the height and the barrier are unchecked. Three pairs that were found later, on Y₂O₃ and BaTiO₃, were missed by 0.4 to 0.6 J/m², and leave those figures nearly as they are. Only 16 of the listed crystals were compared, so the rest are unchecked, as are films of Sb, Bi and compounds.", "properties": {"work of adhesion": {"bar": "missed, with an error in a change of 0.73 J/m² where at most 0.45 was allowed, and 73% of signs right where 80% were needed", "least_change_taken_as_resolved": "0.8 J/m²"}}, "failed": {"a work of adhesion's change between two substrates": "an error in a change of 0.68 J/m², against a bar of 0.45 and 0.60 for predicting no change"}}, "warnings": ["The film is perfectly ordered, and none of its elements is let gather at a face. Its contact angle is only formal."], "work_of_adhesion_J_per_m2": 0.47, "work_to_part_J_per_m2": 0.47, "work_to_part_before_sides_relax_J_per_m2": 0.54, "work_to_part_by_PET_MAD_J_per_m2": 0.33, "given_back_as_sides_relax_J_per_m2": {"film": 0.03, "ceramic": 0.04}, "contact_angle_degrees": 141, "metal_surface_energy_J_per_m2": 2.05, "ceramic_surface_energy_mean_of_both_faces_J_per_m2": 0.76, "first_layer_above_highest_ceramic_atom_angstrom": 2.72, "first_layer_to_nearest_ceramic_atom": {"Al–Li": {"least_angstrom": 2.82, "mean_angstrom": 2.98, "film_atoms": 6, "film_atoms_near_the_least": 6, "near_means_within_angstrom": 0.35}, "Al–O": {"least_angstrom": 3.41, "mean_angstrom": 3.63, "film_atoms": 6, "film_atoms_near_the_least": 5, "near_means_within_angstrom": 0.35}, "Ti–Li": {"least_angstrom": 3.02, "mean_angstrom": 3.09, "film_atoms": 6, "film_atoms_near_the_least": 6, "near_means_within_angstrom": 0.35}, "Ti–O": {"least_angstrom": 3.12, "mean_angstrom": 3.59, "film_atoms": 6, "film_atoms_near_the_least": 2, "near_means_within_angstrom": 0.35}}, "in_the_top_angstrom_of_a_cell_of_the_bare_face": "1 Li and 1 O", "area_angstrom2": 81.1, "film_principal_strains": [0.0472, -0.0675], "angle_as_laid_between_film_shortest_in_plane_bond_and_face_shortest_repeat_degrees": 19.1, "k_mesh": [3, 3, 1], "electron_barrier_with_HSE06_edges_eV": 4.85, "ceramic_HSE06_gap_on_its_mesh_eV": 6.67, "barrier_range_over_the_middle_atoms_eV": 0.41, "barrier_definition": "The bulk's HSE06 conduction edge, lined up on the electrostatic potential at the slab's middle atoms, less the slab's r²SCAN+rVV10 Fermi level. The range is the span of those atoms' line-ups. That span is between single sites of a thin, relaxed slab, and isn't the mean's error. In 173 test designs the innermost atoms alone moved the mean by at most about 0.25 eV.", "bulk_HSE06_and_r2SCAN_edges_seconds_on_16_CPUs": 6, "crystals": ["TiAl is indexed in P4/mmm, with a = 2.806 Å, c = 4.057 Å, as DFT relaxed it. It started from the Materials Project's entry mp-1953, which PET-MAD relaxed first."], "structure_relaxed_by_PET_MAD": {"cell_angstrom": [[6.452, 5.587, 0.0], [-4.839, 8.381, 0.0], [0.0, 0.0, 29.895]], "elements": ["Li", "Li", "Li", "Li", "Li", "Li", "Li", "Li", "Li", "O", "O", "O", "O", "O", "O", "O", "O", "O", "Li", "Li", "Li", "Li", "Li", "Li", "Li", "Li", "Li", "Li", "Li", "Li", "Li", "Li", "Li", "Li", "Li", "Li", "O", "O", "O", "O", "O", "O", "O", "O", "O", "Li", "Li", "Li", "Li", "Li", "Li", "Li", "Li", "Li", "Li", "Li", "Li", "Li", "Li", "Li", "Li", "Li", "Li", "O", "O", "O", "O", "O", "O", "O", "O", "O", "Li", "Li", "Li", "Li", "Li", "Li", "Li", "Li", "Li", "Li", "Li", "Li", "Li", "Li", "Li", "Li", "Li", "Li", "O", "O", "O", "O", "O", "O", "O", "O", "O", "Li", "Li", "Li", "Li", "Li", "Li", "Li", "Li", "Li", "Ti", "Ti", "Ti", "Ti", "Ti", "Ti", "Al", "Al", "Al", "Al", "Al", "Al", "Ti", "Ti", "Ti", "Ti", "Ti", "Ti", "Al", "Al", "Al", "Al", "Al", "Al", "Ti", "Ti", "Ti", "Ti", "Ti", "Ti", "Al", "Al", "Al", "Al", "Al", "Al", "Ti", "Ti", "Ti", "Ti", "Ti", "Ti", "Al", "Al", "Al", "Al", "Al", "Al"], "positions_angstrom": [[-0.005, 7.446, 5.5], [1.608, 10.239, 5.5], [-3.231, 7.446, 5.5], [1.608, 4.652, 5.5], [3.221, 7.446, 5.5], [-1.618, 4.652, 5.5], [-1.618, 10.239, 5.5], [4.834, 4.652, 5.5], [-0.005, 1.859, 5.5], [-1.616, 6.515, 6.133], [-0.004, 9.308, 6.133], [1.609, 12.102, 6.133], [-0.004, 3.721, 6.133], [1.609, 6.515, 6.133], [3.222, 9.308, 6.133], [-3.229, 9.308, 6.133], [3.222, 3.721, 6.133], [4.835, 6.515, 6.133], [3.221, 11.172, 6.797], [-1.618, 8.378, 6.797], [-0.005, 11.172, 6.797], [4.834, 8.378, 6.797], [-0.005, 5.585, 6.797], [1.608, 8.378, 6.797], [6.447, 5.585, 6.797], [1.608, 2.791, 6.797], [3.221, 5.585, 6.797], [-1.613, 6.516, 8.118], [-0.0, 9.31, 8.118], [1.613, 12.104, 8.118], [-0.0, 3.723, 8.118], [1.613, 6.516, 8.118], [3.226, 9.31, 8.118], [-3.226, 9.31, 8.118], [3.226, 3.723, 8.118], [4.839, 6.516, 8.118], [-3.224, 5.588, 8.782], [-1.611, 8.381, 8.782], [0.002, 11.175, 8.782], [-1.611, 2.794, 8.782], [0.002, 5.588, 8.782], [1.615, 8.381, 8.782], [-4.837, 8.381, 8.782], [1.615, 2.794, 8.782], [3.228, 5.588, 8.782], [0.0, 7.45, 9.442], [1.613, 10.243, 9.442], [-3.226, 7.45, 9.442], [1.613, 4.656, 9.442], [3.226, 7.45, 9.442], [-1.613, 4.656, 9.442], [-1.613, 10.243, 9.442], [4.839, 4.656, 9.442], [0.0, 1.862, 9.442], [-3.222, 5.584, 10.757], [-1.613, 8.383, 10.754], [-0.005, 11.172, 10.753], [-1.61, 2.799, 10.761], [0.004, 5.589, 10.762], [1.614, 8.376, 10.762], [-0.004, -0.001, 10.758], [1.611, 2.794, 10.76], [3.229, 5.59, 10.759], [0.013, 7.451, 11.434], [1.611, 10.243, 11.422], [-3.232, 7.445, 11.414], [1.609, 4.658, 11.438], [3.227, 7.444, 11.425], [-1.6, 4.656, 11.428], [-1.613, 10.24, 11.411], [4.847, 4.658, 11.42], [0.003, 1.875, 11.436], [-1.608, 6.532, 12.074], [-0.004, 9.316, 12.074], [1.611, 12.087, 12.062], [0.009, 3.734, 12.089], [1.626, 6.504, 12.091], [3.227, 9.31, 12.08], [-3.233, 9.305, 12.067], [3.22, 3.733, 12.073], [4.839, 6.534, 12.084], [0.021, 7.458, 13.424], [1.608, 10.227, 13.431], [-3.252, 7.439, 13.399], [1.627, 4.65, 13.48], [3.23, 7.456, 13.43], [-1.618, 4.689, 13.41], [-1.638, 10.247, 13.381], [4.856, 4.654, 13.392], [0.013, 1.858, 13.439], [-1.615, 6.53, 14.021], [-0.023, 9.315, 14.07], [1.604, 12.09, 14.083], [0.01, 3.75, 14.188], [1.652, 6.502, 14.141], [3.236, 9.313, 14.022], [-3.229, 9.298, 14.026], [3.232, 3.719, 14.015], [4.847, 6.54, 14.064], [-3.217, 5.568, 14.723], [-1.638, 8.348, 14.654], [-0.077, 11.184, 14.706], [-1.615, 2.846, 14.709], [-0.014, 5.642, 14.769], [1.653, 8.385, 14.79], [-0.019, 0.018, 14.772], [1.649, 2.764, 14.785], [3.307, 5.56, 14.722], [0.835, 11.005, 17.55], [2.943, 12.856, 17.53], [-0.606, 16.08, 17.542], [5.095, 14.758, 17.543], [1.567, 17.968, 17.368], [3.644, 19.862, 17.434], [4.498, 17.329, 17.368], [0.159, 13.559, 17.427], [-3.355, 16.835, 17.55], [2.303, 15.426, 17.408], [-1.192, 18.664, 17.427], [0.903, 20.559, 17.394], [-1.452, 13.284, 19.747], [0.705, 15.144, 19.774], [-2.778, 18.401, 19.8], [2.862, 17.012, 19.734], [-0.645, 20.267, 19.783], [1.49, 22.128, 19.79], [5.671, 16.308, 19.765], [1.369, 12.575, 19.776], [-2.14, 15.815, 19.772], [3.512, 14.44, 19.764], [0.042, 17.697, 19.738], [2.159, 19.552, 19.726], [-0.206, 12.229, 22.087], [1.945, 14.092, 22.087], [-1.55, 17.351, 22.087], [4.095, 15.954, 22.087], [0.601, 19.213, 22.087], [2.751, 21.076, 22.087], [6.918, 15.256, 22.087], [2.617, 11.531, 22.087], [-0.878, 14.79, 22.087], [4.767, 13.393, 22.087], [1.273, 16.653, 22.087], [3.423, 18.515, 22.087], [0.925, 11.175, 24.395], [3.076, 13.037, 24.395], [-0.419, 16.296, 24.395], [5.226, 14.9, 24.395], [1.732, 18.159, 24.395], [3.882, 20.021, 24.395], [4.554, 17.46, 24.395], [0.253, 13.736, 24.395], [-3.241, 16.995, 24.395], [2.404, 15.598, 24.395], [-1.091, 18.857, 24.395], [1.06, 20.719, 24.395]]}, "structure_relaxed_by_DFT": {"cell_angstrom": [[6.452, 5.587, 0.0], [-4.839, 8.381, 0.0], [0.0, 0.0, 29.895]], "elements": ["Li", "Li", "Li", "Li", "Li", "Li", "Li", "Li", "Li", "O", "O", "O", "O", "O", "O", "O", "O", "O", "Li", "Li", "Li", "Li", "Li", "Li", "Li", "Li", "Li", "Li", "Li", "Li", "Li", "Li", "Li", "Li", "Li", "Li", "O", "O", "O", "O", "O", "O", "O", "O", "O", "Li", "Li", "Li", "Li", "Li", "Li", "Li", "Li", "Li", "Li", "Li", "Li", "Li", "Li", "Li", "Li", "Li", "Li", "O", "O", "O", "O", "O", "O", "O", "O", "O", "Li", "Li", "Li", "Li", "Li", "Li", "Li", "Li", "Li", "Li", "Li", "Li", "Li", "Li", "Li", "Li", "Li", "Li", "O", "O", "O", "O", "O", "O", "O", "O", "O", "Li", "Li", "Li", "Li", "Li", "Li", "Li", "Li", "Li", "Ti", "Ti", "Ti", "Ti", "Ti", "Ti", "Al", "Al", "Al", "Al", "Al", "Al", "Ti", "Ti", "Ti", "Ti", "Ti", "Ti", "Al", "Al", "Al", "Al", "Al", "Al", "Ti", "Ti", "Ti", "Ti", "Ti", "Ti", "Al", "Al", "Al", "Al", "Al", "Al", "Ti", "Ti", "Ti", "Ti", "Ti", "Ti", "Al", "Al", "Al", "Al", "Al", "Al"], "positions_angstrom": [[-0.005, 7.446, 5.5], [1.608, 10.239, 5.5], [-3.231, 7.446, 5.5], [1.608, 4.652, 5.5], [3.221, 7.446, 5.5], [-1.618, 4.652, 5.5], [-1.618, 10.239, 5.5], [4.834, 4.652, 5.5], [-0.005, 1.859, 5.5], [-1.616, 6.515, 6.133], [-0.004, 9.308, 6.133], [1.609, 12.102, 6.133], [-0.004, 3.721, 6.133], [1.609, 6.515, 6.133], [3.222, 9.308, 6.133], [-3.229, 9.308, 6.133], [3.222, 3.721, 6.133], [4.835, 6.515, 6.133], [3.221, 11.172, 6.797], [-1.618, 8.378, 6.797], [-0.005, 11.172, 6.797], [4.834, 8.378, 6.797], [-0.005, 5.585, 6.797], [1.608, 8.378, 6.797], [6.447, 5.585, 6.797], [1.608, 2.791, 6.797], [3.221, 5.585, 6.797], [-1.613, 6.516, 8.118], [-0.0, 9.31, 8.118], [1.613, 12.104, 8.118], [-0.0, 3.723, 8.118], [1.613, 6.516, 8.118], [3.226, 9.31, 8.118], [-3.226, 9.31, 8.118], [3.226, 3.723, 8.118], [4.839, 6.516, 8.118], [-3.224, 5.588, 8.782], [-1.611, 8.381, 8.782], [0.002, 11.175, 8.782], [-1.611, 2.794, 8.782], [0.002, 5.588, 8.782], [1.615, 8.381, 8.782], [-4.837, 8.381, 8.782], [1.615, 2.794, 8.782], [3.228, 5.588, 8.782], [0.0, 7.45, 9.442], [1.613, 10.243, 9.442], [-3.226, 7.45, 9.442], [1.613, 4.656, 9.442], [3.226, 7.45, 9.442], [-1.613, 4.656, 9.442], [-1.613, 10.243, 9.442], [4.839, 4.656, 9.442], [0.0, 1.862, 9.442], [-3.225, 5.583, 10.753], [-1.616, 8.381, 10.751], [-0.007, 11.173, 10.75], [-1.612, 2.796, 10.757], [0.002, 5.588, 10.757], [1.614, 8.375, 10.757], [-0.005, -0.002, 10.754], [1.612, 2.793, 10.757], [3.228, 5.588, 10.758], [0.007, 7.448, 11.424], [1.606, 10.241, 11.418], [-3.236, 7.443, 11.408], [1.601, 4.654, 11.44], [3.223, 7.442, 11.42], [-1.6, 4.651, 11.426], [-1.616, 10.239, 11.407], [4.842, 4.658, 11.417], [-0.002, 1.877, 11.436], [-1.615, 6.524, 12.062], [-0.004, 9.311, 12.061], [1.609, 12.088, 12.056], [0.006, 3.729, 12.077], [1.619, 6.502, 12.082], [3.224, 9.311, 12.068], [-3.237, 9.306, 12.061], [3.216, 3.73, 12.069], [4.841, 6.531, 12.073], [0.004, 7.453, 13.397], [1.599, 10.226, 13.41], [-3.254, 7.438, 13.381], [1.62, 4.651, 13.468], [3.223, 7.456, 13.401], [-1.621, 4.682, 13.404], [-1.633, 10.233, 13.371], [4.855, 4.652, 13.38], [0.011, 1.853, 13.438], [-1.626, 6.519, 14.002], [-0.025, 9.302, 14.063], [1.602, 12.088, 14.077], [0.007, 3.745, 14.225], [1.637, 6.502, 14.108], [3.223, 9.308, 14.002], [-3.232, 9.298, 14.014], [3.224, 3.723, 14.007], [4.843, 6.54, 14.048], [-3.232, 5.558, 14.693], [-1.651, 8.335, 14.643], [-0.077, 11.179, 14.685], [-1.634, 2.834, 14.684], [-0.014, 5.652, 14.747], [1.628, 8.37, 14.746], [-0.013, 0.006, 14.754], [1.66, 2.754, 14.758], [3.299, 5.573, 14.687], [0.852, 10.999, 17.55], [2.963, 12.844, 17.533], [-0.603, 16.066, 17.553], [5.119, 14.756, 17.558], [1.576, 17.955, 17.334], [3.642, 19.849, 17.451], [4.524, 17.326, 17.386], [0.176, 13.554, 17.457], [-3.327, 16.825, 17.565], [2.33, 15.412, 17.449], [-1.175, 18.659, 17.456], [0.917, 20.553, 17.427], [-1.455, 13.274, 19.777], [0.7, 15.135, 19.802], [-2.778, 18.388, 19.816], [2.861, 17.0, 19.759], [-0.648, 20.257, 19.807], [1.498, 22.111, 19.806], [5.671, 16.302, 19.774], [1.366, 12.569, 19.778], [-2.143, 15.808, 19.779], [3.51, 14.435, 19.771], [0.04, 17.693, 19.735], [2.147, 19.54, 19.729], [-0.208, 12.242, 22.084], [1.943, 14.105, 22.084], [-1.552, 17.364, 22.084], [4.093, 15.967, 22.084], [0.599, 19.226, 22.084], [2.749, 21.089, 22.084], [6.916, 15.269, 22.084], [2.615, 11.544, 22.084], [-0.88, 14.803, 22.084], [4.765, 13.406, 22.084], [1.271, 16.666, 22.084], [3.421, 18.528, 22.084], [0.923, 11.188, 24.392], [3.074, 13.05, 24.392], [-0.421, 16.309, 24.392], [5.224, 14.912, 24.392], [1.73, 18.172, 24.392], [3.88, 20.034, 24.392], [4.552, 17.473, 24.392], [0.251, 13.748, 24.392], [-3.243, 17.008, 24.392], [2.402, 15.611, 24.392], [-1.093, 18.87, 24.392], [1.058, 20.732, 24.392]]}, "run_times": ["search of a film's placings with PET-MAD (156 atoms): 88 s on 16 vCPUs (AMD EPYC).", "r²SCAN+rVV10 relaxation of a slab, 5 runs (48 to 156 atoms): 42 to 213 s each on 16 vCPUs (AMD EPYC, Intel Xeon).", "r²SCAN+rVV10 levels of a slab (156 atoms): 84 s on 16 vCPUs (AMD EPYC)."]}